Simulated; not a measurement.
{"formula": "Pb2ScInBr8", "space_group": "P2/m", "property": "electric field gradients and quadrupole couplings", "method": {"name": "r²SCAN+rVV10", "program": "dft", "known_error": "In our tests on 74 crystals, 83 quadrupole couplings of various elements lay typically 10% from the measured ones, and within 25% four times in five, though small ones can be far off."}, "notes": ["The gradients are for atoms at rest. Vzz is the tensor's principal value of largest size. A coupling is the size of eQVzz/h, for the isotope's tabulated quadrupole moment Q (Stone, IAEA, INDC(NDS)-0833, 2021). A site's number counts its element's sites in the structure's order.", "Spin–orbit coupling is left out, which can move the gradients at and beside Pb and In. In our tests it moved some heavy elements' by next to nothing, and Bi's in Bi₂Se₃ by over half.", "We haven't compared a gradient at Pb with measurement, so the known error doesn't cover it.", "The remaining notes are on the crystal's structure and ground state.", "Without spin–orbit coupling, the gap in r²SCAN+rVV10 of a compound of Pb, Bi or Po can be far wider than the real one, as it is in PbTe and Bi₂Te₃.", "With spin–orbit coupling a gap in r²SCAN+rVV10 is usually too narrow, so it needn't be nearer the real one than the gap without."], "caution": "Some of these results are doubtful; see the notes after them.", "structure": {"cell": {"a": 6.596, "b": 8.926, "c": 7.007, "beta": 91.2}, "sites": [["Pb", "2i", 0, 0.2452, 0], ["Sc", "1g", 0.5, 0, 0.5], ["In", "1h", 0.5, 0.5, 0.5], ["Br", "2m", 0.2825, 0, 0.8204], ["Br", "2n", 0.2426, 0.5, 0.8698], ["Br", "4o", 0.2579, 0.2112, 0.3603]], "relaxed_in": "r²SCAN+rVV10", "starting_structure": "a calculated one from the Alexandria database"}, "values": {"sites": {"Pb": {"Vzz_1e21_V_per_m2": -9.14, "asymmetry": 0.45}, "Sc": {"Vzz_1e21_V_per_m2": 1.1, "asymmetry": 0.26, "isotope": "45Sc", "quadrupole_coupling_size_MHz": 5.86, "highest_NQR_line_MHz": 1.25}, "In": {"Vzz_1e21_V_per_m2": 2.8, "asymmetry": 0.3, "isotope": "115In", "quadrupole_coupling_size_MHz": 52.3, "highest_NQR_line_MHz": 8.65}, "Br1": {"Vzz_1e21_V_per_m2": -16.9, "asymmetry": 0.96, "Vzz_axis": "at 80° to its shortest bond (to Sc)", "isotope": "79Br", "quadrupole_coupling_size_MHz": 126, "highest_NQR_line_MHz": 72.0}, "Br2": {"Vzz_1e21_V_per_m2": -15.9, "asymmetry": 0.44, "Vzz_axis": "at 84° to its shortest bond (to Pb)", "isotope": "79Br", "quadrupole_coupling_size_MHz": 119, "highest_NQR_line_MHz": 61.4}, "Br3": {"Vzz_1e21_V_per_m2": 15.4, "asymmetry": 0.79, "Vzz_axis": "at 24° to its shortest bond (to Sc)", "isotope": "79Br", "quadrupole_coupling_size_MHz": 115, "highest_NQR_line_MHz": 63.4}}}, "ground_state": {"method": "r²SCAN+rVV10", "program": "dft", "energy_above_hull_meV_per_atom": 73, "magnetic_order": "none"}, "notes_on_the_results": {"notes": ["By Löwdin's projections, Br1's p orbital along the axis of Vzz holds 1.91 electrons, and the two across it 1.76 each on average; Br2's p orbital along the axis of Vzz holds 1.91 electrons, and the two across it 1.72 each on average; Br3's p orbital along the axis of Vzz holds 1.71 electrons, and the two across it 1.85 each on average. These counts move charge from anions to cations, so they compare only between sites with like neighbours, and to about 0.03 electron. In our tests an imbalance of under 0.2 electron followed the gradient poorly.", "Where the asymmetry is near 1, Vzz's sign and axis say little."]}, "run_times": {"this_property": ["r²SCAN+rVV10 single point with electric field gradients (12 atoms, 96 k-points): 12 s on 16 vCPUs (Intel Xeon).", "r²SCAN+rVV10 single point (12 atoms, 96 k-points): 11 s on 16 vCPUs (Intel Xeon).", "Together these used 6.1 vCPU-minutes."]}}